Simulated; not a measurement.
{"formula": "YCoSi3", "space_group": "Cmmm", "property": "orbital make-up of the electronic states", "method": {"name": "r²SCAN, with Löwdin's projections of the states", "program": "our DFT code", "known_error": "In our tests on 61 crystals, our DFT code and VASP agreed within 0.05 eV on a centre and 1 point on a share nine times in ten, but another choice of orbitals often changes a share by 10 to 60% of itself, and typically moves a centre by 0.1 eV, or by 0.3 for an early metal's d and 0.7 for a metal's p."}, "notes": ["Our DFT code projects the states on free atoms' orbitals, made orthogonal by Löwdin's method, and our own script averages over energy, so counts and shares are approximate.", "A shell's centre is the mean energy of the middle 80% of its filled states, over all its element's atoms, and its marks are the means around their 10% and 90% points. Its count includes its share of the bonds, so a formally empty shell has one too.", "Energies are from the Fermi level, and states are counted down to −12 eV, or −17 for Y 4d and Si 3p. A shell may have gaps between its marks, so its centre is a mean and needn't be a level. Weight in a distant band can pull a mark far out, and the centre too.", "Densities of states are of both spins, and are converged to about 5%, except beside narrow peaks and in dips. Those at the Fermi level are averaged over about 0.1 eV, so beside a steep edge they take in its tail.", "The rest of the states lies in shells that aren't named, such as most elements' outer s, or in no orbital, as between the atoms. Most metals' empty p shells aren't projected on, so their neighbours' counts and shares take in part of that weight.", "The d shell of Y is wide enough to take in part of the neighbours' states, so its weight in the filled states and at the Fermi level can be too high.", "The remaining notes are on the crystal's structure and ground state.", "r²SCAN puts the magnetic metals Cr, Fe and Co too low in energy beside many of their compounds, so one that has been made can seem unstable, most of all where that element is among its competing phases."], "values": {"filled_shells": {"Y 4d": {"electrons_per_atom": 2.3, "centre_eV": -2.83, "lower_mark_eV": -8.0, "upper_mark_eV": -0.4}, "Co 3d": {"electrons_per_atom": 8.1, "centre_eV": -1.92, "lower_mark_eV": -3.8, "upper_mark_eV": -0.6}, "Si 3p": {"electrons_per_atom": 2.8, "centre_eV": -3.57, "lower_mark_eV": -7.9, "upper_mark_eV": -1.0}}, "states_at_the_fermi_level_per_eV_per_atom": 0.51, "mean_states_per_eV_per_atom_in_ranges_from_the_fermi_level": {"−1.5 to 0 eV": 0.73, "−0.3 to 0 eV": 0.58, "0 to 0.3 eV": 0.41, "0 to 1.5 eV": 0.25}, "shares_at_the_fermi_level_percent": {"Co 3d": 41, "Si 3p": 29, "Y 4d": 22, "the rest": 8}, "states_at_the_fermi_level_per_eV_per_atom_of_its_element": {"Y 4d": 0.56, "Co 3d": 1.03, "Si 3p": 0.24}}, "structure": {"cell": {"a": 3.921, "b": 20.921, "c": 3.962}, "sites": [["Y", "4i", 0, 0.1689, 0], ["Co", "4j", 0, 0.3915, 0.5], ["Si", "4i", 0, 0.4436, 0], ["Si", "4j", 0, 0.0565, 0.5], ["Si", "4j", 0, 0.2846, 0.5]], "relaxed_in": "r²SCAN", "starting_structure": "a calculated one from the Open Quantum Materials Database"}, "ground_state": {"method": "r²SCAN", "program": "our DFT code", "energy_above_hull_meV_per_atom": 9, "magnetic_order": "none"}, "notes_on_the_results": {"notes": ["Within 1.5 eV of the Fermi level the density of states, per eV and atom and averaged over about 0.1 eV, is highest (0.93) at −1.15 eV. Within 1.5 eV of the Fermi level it is lowest (0.15) at +1.20 eV."]}, "run_times": {"this_property": ["Our DFT code, r²SCAN single point with density of states (10 atoms, 9×9×9 k-mesh, 17×17×17 k-mesh for the density of states): 36 s on 16 vCPUs (AMD EPYC)."]}}